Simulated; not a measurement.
{"formula": "Sm2Zn17", "space_group": "P6_3/mmc", "property": "electric field gradients and quadrupole couplings", "method": {"name": "r²SCAN", "program": "our DFT code", "known_error": "In our tests on 74 crystals, 83 quadrupole couplings of various elements lay typically 10% from the measured ones, and within 25% four times in five, though small ones can be far off."}, "notes": ["The gradients are for atoms at rest. Vzz is the tensor's principal value of largest size. A coupling is the size of eQVzz/h, for the isotope's tabulated quadrupole moment Q (Stone, IAEA, INDC(NDS)-0833, 2021). A site's number counts its element's sites in the structure's order.", "In our tests on five metals of lanthanides with 4f in the core, each relaxed in both codes, our DFT code's and VASP's gradients at atoms other than the lanthanide and Pt differed by up to a quarter, and small ones and their asymmetries by more.", "Any hyperfine field from the 4f moments of Sm is left out.", "The remaining notes are on the crystal's structure and ground state.", "Sm is calculated as trivalent, with its 4f electrons held in the core, so their moment and levels are left out. Its PAW file is pslibrary's, regenerated with an added f projector that was set by agreement with VASP."], "caution": "Some of these results are doubtful; see the notes after them.", "structure": {"cell": {"a": 8.901, "c": 8.677}, "sites": [["Sm", "2b", 0, 0, 0.25], ["Sm", "2c", "1/3", "2/3", 0.25], ["Zn", "4f", "1/3", "2/3", 0.6025], ["Zn", "6g", 0.5, 0, 0], ["Zn", "12j", 0.3712, 0.0415, 0.25], ["Zn", "12k", 0.1624, 0.3248, 0.0189]], "relaxed_in": "r²SCAN", "starting_structure": "a calculated one from the Materials Project"}, "values": {"sites": {"Sm1": {"Vzz_1e21_V_per_m2": null}, "Sm2": {"Vzz_1e21_V_per_m2": null}, "Zn1": {"Vzz_1e21_V_per_m2": -2.7, "asymmetry": 0.0, "Vzz_axis": "along c (towards a neighbouring Zn)", "isotope": "67Zn", "quadrupole_coupling_size_MHz": 7.97, "highest_NQR_line_MHz": 2.39}, "Zn2": {"Vzz_1e21_V_per_m2": -1.55, "asymmetry": 0.03, "Vzz_axis": "at 42° to its shortest bond (to Zn)", "isotope": "67Zn", "quadrupole_coupling_size_MHz": 4.56, "highest_NQR_line_MHz": 1.37}, "Zn3": {"Vzz_1e21_V_per_m2": -3.33, "asymmetry": 0.72, "Vzz_axis": "at right angles to c", "isotope": "67Zn", "quadrupole_coupling_size_MHz": 9.82, "highest_NQR_line_MHz": 2.72}, "Zn4": {"Vzz_1e21_V_per_m2": 1.43, "asymmetry": 0.15, "Vzz_axis": "at 85° to its shortest bond (to Zn)", "isotope": "67Zn", "quadrupole_coupling_size_MHz": 4.21, "highest_NQR_line_MHz": 1.26}}}, "ground_state": {"method": "r²SCAN", "program": "our DFT code", "energy_above_hull_meV_per_atom": 0, "magnetic_order_without_4f_moments": "none"}, "notes_on_the_results": {"notes": ["In 10²¹ V/m², Vzz comes out as +1.59 (asymmetry 0.00) at Sm1 and −3.9 (asymmetry 0.00) at Sm2. That isn't given as a value, since the 4f electrons are frozen as a round shell, which leaves out their own gradient."]}, "run_times": {"this_property": ["Our DFT code, r²SCAN single point with electric field gradients, 2 runs (38 atoms): 34 s (5×5×5 k-mesh) and 60 s (6×6×6 k-mesh) on 16 vCPUs (Intel Xeon)."]}}